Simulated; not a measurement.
{"material": "amorphous Ta₄₆Ti₄₄Ni₁₀", "nominal_atomic_percent": {"Ni": 10.0, "Ta": 46.0, "Ti": 44.0}, "how_its_cells_were_made": "The learned potential PET-MAD-S 1.6 cooled 6 melts of about 100 atoms (starting temperature 2000 to 2300 K) at 16 to 53 K/ps, with its pressure corrected to DFT's, to 45% of their starting temperature, and then to 300 K in a few ps. VASP, in r²SCAN at one k-point, without spin, then relaxed each glass's atoms and volume at 0 K. So fast a quench leaves more disorder than a real glass has, and the composition may really crystallise or unmix.", "cells": 6, "density": {"method": "The volume that VASP's r²SCAN gave after the learned potential's quench.", "known_error": "Against 31 measured amorphous metals it was 3% high on average, and its root-mean-square error in a change was 9%.", "g_per_cm3": 10.7}, "resistivity": {"method": "Calculated by the Kubo–Greenwood formula, in r²SCAN without spin, by our plane-wave PAW DFT code, at 500 eV on a shifted 3×3×3 mesh. The formula's delta function is broadened to a half-width of 0.1 eV at 1/e of its height. The cells' conductivities are averaged over the axes and then over the cells. The structure is VASP's relaxed one, with no thermal motion, so the temperature enters only by the Fermi function. Spin–orbit coupling, localisation beyond the cell, and a real sample's impurities, voids and surfaces are left out.", "known_error": "It narrowly missed our bar on 93 measured amorphous metals with under 40% of Mn, Fe and Co. It was about 10% low on average, and the root-mean-square error of the logarithm was 26% (32% among films), against 53% for one constant. By a split made afterwards, the 71 that are based on transition metals give 21% against 28%, with 83% of clearly different pairs in the right order, where our bar is 85%. All ten that measure over 300 µΩ cm came out at 0.4 to 0.7 of that. Only one of the 93 held nitrogen, and none was a boride or phosphide of an early transition metal.", "numerical_tests": "In tests on other cells, a 4×4×4 mesh moved seven resistivities by −2 to +7%. In PBEsol, 200 atoms moved three glasses' by about 1%, and raised a better conductor's by 19%. Our own sum on VASP's matrix elements agreed within 3% in three cells, in r²SCAN and PBEsol.", "cautions": ["Some of these results are doubtful; see the notes after them."], "at_300_k_microohm_cm": 155.0, "its_standard_error_over_the_cells": 3.0, "by_cell_microohm_cm": {"1": 148.0, "2": 151.0, "3": 159.0, "4": 162.0, "5": 163.0, "6": 150.0}, "at_other_broadenings_microohm_cm": {"0.05 eV": 159.0, "0.2 eV": 152.0, "0.4 eV": 146.0}, "notes_on_the_results": {"cautions": ["In cell 6, Bragg reflections are stronger than in most of our glasses, and such partial order can lower the resistivity.", "In cells 4 and 5, the program found no broadening at which the conductivity is level at 300 K.", "Among the checked alloys that were calculated at 100 to 200 µΩ cm, one constant did as well as this method (22%), so a small difference from another such alloy may not be real."]}}, "thermal_conductivity": {"method": "The electrons' part is from the same Kubo–Greenwood sums, in r²SCAN without spin, by our plane-wave PAW DFT code. The vibrations' part is by the harmonic theory of Allen and Feldman, in r²SCAN without spin, by our plane-wave PAW DFT code. That relaxed the atoms of cells 1 and 2 again, and found the force constants by perturbation theory, at 500 eV and Γ with the levels smeared by 0.2 eV. They were interpolated to 4×4×4 wavevectors, and the theory's delta function was given a standard deviation of 0.49 meV. The structure is frozen at every temperature. Anharmonicity and the long free paths of sound waves are left out.", "known_error": "It failed our check on 17 totals from laboratories, with a root-mean-square error of the logarithm of 44%, against 42% for a guess from one resistivity for all. Without one paper's three Fe–Sn films, whose values are indirect, those are 27 and 39%. By a split made afterwards, the seven non-magnetic ones, all bulk glasses of Zr or Pd, give 9 and 15%, but are too few to judge by. The electrons' part has the resistivity's error. In five non-magnetic glasses the vibrations' part was 0.4 to 0.8 of what the measured total leaves after the Wiedemann–Franz law. Only room temperature was compared.", "total_at_300_k_w_per_m_k": 5.23, "electrons_part_at_300_k_w_per_m_k": 4.76, "their_lorenz_number_v2_per_k2": 2.46e-08, "vibrations_part_at_300_k_w_per_m_k": 0.47, "total_by_temperature_w_per_m_k": {"100 K": 1.95, "150 K": 2.79, "200 K": 3.61, "250 K": 4.42, "300 K": 5.23, "400 K": 6.85, "500 K": 8.48, "600 K": 10.1}, "notes_on_the_results": {"cautions": ["Cell 1: It had an imaginary mode of 3.0 cm⁻¹ at Γ, and was pushed along that and relaxed again."]}}, "thermopower": {"method": "The same Kubo–Greenwood sums, in r²SCAN without spin, by our plane-wave PAW DFT code.", "known_error": "It isn't converged in the mesh or the broadening, and halving or doubling that flipped its sign in about a third of 270 alloys. In three papers' nine glasses, eight of them based on Ca or Ga, its sign was right, and its root-mean-square error was 4 µV/K, against 6 for guessing zero. It didn't follow their changes with composition.", "at_300_k_microvolt_per_k": 3.9, "its_standard_error_over_the_cells": 1.0, "at_other_broadenings_microvolt_per_k": {"0.05 eV": 4.1, "0.2 eV": 2.6}}, "density_of_states": {"method": "Our sums over the same levels, in r²SCAN without spin, by our plane-wave PAW DFT code, each broadened by exp(−x²/s²) with s = 0.15 eV, and counting both spins.", "known_error": "It wasn't checked against measurements. A measured Sommerfeld coefficient is larger than the bare one, by the electrons' coupling to vibrations and spins.", "at_the_fermi_level_per_ev_and_atom": 1.0, "bare_sommerfeld_coefficient_mj_per_k2_and_mole_of_atoms": 2.4, "by_depth_below_the_fermi_level_per_ev_and_atom": {"0.5 eV": 1.28, "1 eV": 1.37, "1.5 eV": 1.22, "2 eV": 1.05, "2.5 eV": 1.1, "3 eV": 1.07, "3.5 eV": 1.0, "4 eV": 0.58, "4.5 eV": 0.28, "5 eV": 0.2, "5.5 eV": 0.15, "6 eV": 0.11, "6.5 eV": 0.1, "7 eV": 0.06, "7.5 eV": 0.04, "8 eV": 0.0}}, "thermodynamics": {"method": "Our harmonic sums over the modes of cells 1 and 2, in r²SCAN without spin, by our plane-wave PAW DFT code, at constant volume and with no part for electrons or spins.", "known_error": "They weren't checked against measurements. They leave out anharmonicity, expansion, the glass transition and the configurational entropy.", "heat_capacity_j_per_g_k": {"100 K": 0.15, "150 K": 0.185, "200 K": 0.201, "250 K": 0.21, "300 K": 0.214, "400 K": 0.22, "500 K": 0.222, "600 K": 0.223}, "vibrational_entropy_at_300_k_j_per_k_and_mole_of_atoms": 36.0, "zero_point_energy_mev_per_atom": 28.9}, "notes_on_the_results": {"remarks": ["2 of the 6 melts showed Bragg peaks at first, and ended amorphous only when cooled again, faster."]}, "run_times": ["r²SCAN ground state and Kubo–Greenwood sums in our DFT code, 6 runs (100 atoms): 311 to 526 s each on 16 vCPUs (AMD EPYC).", "r²SCAN relaxation, perturbation theory and Allen–Feldman sums in our DFT code, 2 runs (100 atoms): 944 to 1,671 s each on 16 vCPUs (AMD EPYC)."]}